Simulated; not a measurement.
{"formula": "TiS3", "space_group": "P2_1/m", "property": "the electronic and static permittivities, Born charges and optical vibrations at Γ", "method": {"name": "the dielectric response, starting from the crystal as relaxed in BLYP", "program": "our DFT code", "run_in": "BLYP", "as_run": ["Our DFT code calculated the response to a field and the vibrations at Γ by perturbation theory in BLYP, for the relaxed crystal. The k-mesh may be coarse for the vibrations. It wasn't refined further, since a small error in their forces would change the static permittivity by under 4%."], "by_quantity": ["birefringence: BLYP, of the electrons alone, at long wavelengths; in size", "refractive index: BLYP, of the electrons alone, at long wavelengths"], "in_general": "Perturbation theory gives the electronic permittivity and, except in most magnets, the Born charges. Where it can't take the ground state's functional, another stands in. Harmonic vibrations give the ions' part. Against measurements, r²SCAN's electronic permittivity was typically 5% off (HSE06's 2%), at worst 31% high or 66% low, and the top frequency 3%. Across 120 crystals, r²SCAN's static permittivity was typically 4% off below 20, and 21% above. Our DFT code gives the electrons' response and force constants. A repeat uses VASP. Our own scripts take slopes where runs give only forces or Berry phases, impose symmetry and sum rules, find the modes, and apply Gonze and Lee's formulas.", "caveats": ["In our tests r²SCAN's ε∞ was 7% above measurement in GaAs, but 29% in Cu₂O, whose band edge has d states."]}, "notes": ["Our DFT code calculated the response to a field and the vibrations at Γ by perturbation theory in BLYP, for the relaxed crystal. The k-mesh may be coarse for the vibrations. It wasn't refined further, since a small error in their forces would change the static permittivity by under 4%."], "caution": "Some of these results are doubtful; see the notes after them.", "values": {"electronic_permittivity": 5.8, "static_permittivity": 9.2, "refractive_index": 2.408, "birefringence": 1.514, "lowest_optical_vibration_at_Γ_in_cm⁻¹": 52, "highest_vibration_at_Γ_without_the_longitudinal_shift_in_cm⁻¹": 530, "highest_vibration_at_Γ_with_the_longitudinal_shift_in_cm⁻¹": 530}, "structure": {"cell": {"a": 5.202, "b": 3.489, "c": 14.203, "beta": 92.08}, "sites": [["Ti", "2e", 0.2406, 0.25, 0.4047], ["S", "2e", -0.0312, 0.25, 0.703], ["S", "2e", 0.5714, 0.25, 0.703], ["S", "2e", 0.747, 0.25, 0.4698]], "relaxed_in": "BLYP", "starting_structure": "a measured one from the Crystallography Open Database"}, "notes_on_the_results": {"notes": ["Electronic permittivity ε∞, with the ions held: 8.79 along b, and from 2.10 to 6.51 in the plane of a and c, with a mean of 5.80. Well below the gap and above the vibrations, the mean gives a refractive index of 2.408, and the birefringence is 1.514. Light that passes straight through the layers has indices of 2.552 and 2.964, which differ by 0.412. In BLYP, whose gaps are usually too narrow, the least direct gap is only 0.36 eV, so the index and the figures that follow from it may be too large. In our tests r²SCAN's ε∞ was 7% above measurement in GaAs, but 29% in Cu₂O, whose band edge has d states.", "Born charges in e, as means over directions: Ti +2.89 (principal values +0.51, +2.23 and +5.92), S1 −0.61 (principal values −1.53, −0.40 and +0.10), S2 −0.61 (principal values −1.53, −0.40 and +0.10), S3 −1.67 (principal values −2.87, −1.86 and −0.27).", "Static permittivity, with the ions free and the cell held: 17.0 along b, and from 2.13 to 8.49 in the plane of a and c, with a mean of 9.20. For a field straight across the layers it is 2.13. Of the 3.39 that the ions add to the mean, 2.72 comes from the vibration at 230 cm⁻¹ (kinetic energy 66% Ti and 34% S) and 0.43 from that at 161 cm⁻¹ (95% S). The polar vibrations' mean frequency, weighted by what each adds and taken over inverse squares, is 218 cm⁻¹.", "Optical vibrations at Γ, without the longitudinal shift, run from 52 to 530 cm⁻¹, and number 21. The lowest one's kinetic energy is 100% S, and the highest one's 98% S. With the field that a long polar wave brings, the highest frequency in any direction is 530 cm⁻¹."], "on_the_method": {"caveats": ["In BLYP, whose gaps are usually too narrow, the least direct gap is only 0.36 eV, so the index and the figures that follow from it may be too large.", "Its layers, chains or molecules are all but unbound in this functional, so its volume probably depends on where the relaxation stopped."]}}, "run_times": {"this_calculation": ["Our DFT code, BLYP DFPT Γ-point phonons, permittivity and Born charges with their ground state (8 atoms, 144 k-points, further k-points of its own for the field's response): 2.5 min on 16 vCPUs (Intel Xeon)."]}}